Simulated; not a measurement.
{"formula": "C9H6O8Pb2", "space_group": "P-1", "property": "effective masses", "method": {"name": "r²SCAN+rVV10 without spin–orbit coupling or phonons, as the bare bands' conductivity masses, averaged over each edge's carriers at 300 K", "program": "The DFT code and BoltzTraP2 26.3.1"}, "notes": ["A carrier's mass is the harmonic mean over directions.", "The distance to the next band is the least at one k-point, among the states within 0.1 eV of the edge.", "Spin–orbit coupling on its heavy atoms can change the masses markedly.", "Coordinates of k are in the reciprocal axes of the conventional cell.", "The remaining notes are on the crystal's structure and ground state.", "The gap in r²SCAN+rVV10 is typically 20 to 30% too narrow, by our tests."], "caution": "Some of these results are doubtful; see the notes after them.", "structure": {"cell": {"a": 7.555, "b": 7.591, "c": 10.618, "alpha": 67.4, "beta": 71.32, "gamma": 86.67}, "sites": [["Pb", "2i", 0.2193, 0.4741, 0.0587], ["Pb", "2i", 0.2623, 0.3565, 0.7261], ["H", "2i", -0.0053, 0.7852, 0.9868], ["H", "2i", 0.0342, 0.9742, 0.7825], ["H", "2i", 0.0785, 0.9089, 0.1292], ["H", "2i", 0.143, 0.6572, 0.4034], ["H", "2i", 0.2314, 0.0736, 0.5635], ["H", "2i", 0.4217, 0.8907, 0.8545], ["C", "2i", 0.037, 0.7369, 0.6423], ["C", "2i", 0.1762, 0.8503, 0.5003], ["C", "2i", 0.2184, 0.7846, 0.389], ["C", "2i", 0.2681, 0.0178, 0.4794], ["C", "2i", 0.3608, 0.8808, 0.2605], ["C", "2i", 0.4121, 0.1131, 0.3518], ["C", "2i", 0.4048, 0.8081, 0.1418], ["C", "2i", 0.4629, 0.0402, 0.2439], ["C", "2i", 0.4897, 0.7081, 0.6669], ["O", "2i", -0.0079, 0.5644, 0.6702], ["O", "2i", 0.0298, 0.1879, 0.2667], ["O", "2i", 0.0442, 0.0366, 0.8461], ["O", "2i", 0.0453, 0.3499, 0.952], ["O", "2i", 0.2742, 0.7919, 0.0967], ["O", "2i", 0.3374, 0.6423, 0.7724], ["O", "2i", 0.4296, 0.2355, 0.9053], ["O", "2i", 0.4425, 0.3703, 0.4207]], "relaxed_in": "r²SCAN+rVV10", "starting_structure": "a measured one from the Crystallography Open Database"}, "values": {"electron_mass_mₑ": 4.0, "electron_masses_by_direction_mₑ": {"at 16° from [1−11]": 2.5, "at 23° from [110]": 3.9, "at 5° from [1−1−1]": 10}, "electron_density_of_states_mass_mₑ": 4.3, "effective_density_of_conduction_states_at_300_K_per_cm3": 2.3e+20, "conduction_bottom_at": "zone-boundary point k = (0, 0, 0.5)", "distance_to_the_next_conduction_band_eV": 0.07, "hole_mass_mₑ": 6.1, "hole_masses_by_direction_mₑ": {"at 15° from the normal to the bc plane": 3.6, "at 14° from [1−1−1]": 5.7, "at 11° from [01−1]": 28}, "hole_density_of_states_mass_mₑ": 9.5, "effective_density_of_valence_states_at_300_K_per_cm3": 7.4e+20, "valence_top_at": "near k = (−0.09, 0.28, 0.5)", "distance_to_the_next_valence_band_eV": 0.0}, "ground_state": {"method": "r²SCAN+rVV10", "program": "dft", "energy_above_hull_meV_per_atom": 121, "magnetic_order": "none"}, "notes_on_the_results": {"notes": ["HSE06 puts the valence top at Γ, so the holes' masses may differ from these."], "on_the_method": {"known_error": "We have no test on bands as narrow as its electrons' and holes', whose masses depend strongly on the functional, and whose real carriers often hop as small polarons."}}, "run_times": {"this_property": ["r²SCAN+rVV10 single point with band energies, 6 runs (50 atoms, 3×3×3 k-mesh): from 10 s (bands at 1 k-point) to 58 s (bands at 320 k-points) on 16 vCPUs (AMD EPYC), summing to 3.8 min.", "BoltzTraP2, band interpolation and Boltzmann transport (50 atoms, 8 bands, 580 irreducible k-points): 5 s on 4 vCPUs (Intel Xeon).", "Together these used 62 vCPU-minutes."]}}